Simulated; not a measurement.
{"formula": "La2Pd5Zn5", "space_group": "Pmmm", "property": "optical response and colour of a metal", "method": {"name": "r²SCAN", "program": "dft", "known_error": "In our tests on 21 metals, its reflectance near 633 nm missed the measured one by 4 percentage points in the median, but by 19 to 28 in copper, TiN and AuAl₂, and in an earlier test by 38 in VN."}, "notes": ["The spectrum is that of independent particles, without local fields or spin–orbit coupling. The free electrons' damping isn't calculated, but taken as 0.1 eV. The transitions between bands are smeared by 0.1 eV, and their lifetimes, which would smooth peaks and dips, are left out.", "A reflectance is a flat surface's at normal incidence, and the colour is that of its mirror reflection in daylight. They and ε are means over polarisations. The film is free-standing and has that mean ε, and the sunlight is AM1.5G. The sphere is far smaller than the wavelength, and a value for a range is a mean over photon energy.", "r²SCAN misplaces the f levels of La, so the transitions from or to them are unreliable.", "The lowest plasmon is taken as the first energy at which ε₁ rises through zero with an ε₂ under 2, or under 5 if that zero is sharp. The strongest peak of energy loss can lie far higher. Over 8 eV ε₁ often grazes zero, so the plasmon can be many eV wide, and another zero could have counted. Its energy hasn't been tested against measurement."], "values": {"unscreened_plasma_energy_of_free_electrons_eV": 4.58, "least_unscreened_plasma_energy_over_polarisations_eV": 3.61, "polarisation_of_plasmon_and_onset": "along a", "lowest_plasmon_eV": 11.11, "interband_onset_eV": null, "reflectance_percent": {"450 nm": 44, "550 nm": 50, "633 nm": 58, "650 nm": 60}, "permittivity_at_633_nm": {"ε1": -6.0, "ε2": 10}, "interband_ε2": {"0.5 eV": 84, "0.75 eV": 46, "1 eV": 33, "1.25 eV": 20, "1.5 eV": 14, "2 eV": 9.8, "3 eV": 10, "5 eV": 6.3}, "plasmonic_quality_−ε1/ε2_at_633_nm": 0.59, "colour_CIELAB": {"L*": 77, "a*": 4, "b*": 7, "C*": 8}, "sunlight_absorbed_by_an_opaque_piece_percent": 35, "daylight_through_a_10_nm_film_percent": 40, "width_of_hyperbolic_range_eV": 0.0, "absorption_of_a_small_sphere_in_water_um2_per_um3": {"400 to 700 nm": 24, "700 to 1350 nm": 5.0}, "mean_interband_ε2_from_800_to_2500_nm": 34}, "structure": {"cell": {"a": 4.315, "b": 5.33, "c": 9.434}, "sites": [["La", "1a", 0, 0, 0], ["La", "1g", 0, 0.5, 0.5], ["Pd", "1d", 0.5, 0, 0.5], ["Pd", "2q", 0, 0, 0.317], ["Pd", "2r", 0, 0.5, 0.1663], ["Zn", "1f", 0.5, 0.5, 0], ["Zn", "4v", 0.5, 0.2499, 0.2526]], "relaxed_in": "r²SCAN", "starting_structure": "a calculated one from the Alexandria database"}, "ground_state": {"method": "r²SCAN", "program": "dft", "energy_above_hull_meV_per_atom": 13, "magnetic_order": "none"}, "notes_on_the_results": {"notes": ["The free electrons' plasma energy is 4.58 eV (6.0 along a, 3.6 along b and 3.8 along c). The plasmon is given for light polarised along a, where the crystal conducts best. That polarisation's ε₁ first rises through zero at 3.88 eV, but with an ε₂ of 6.6 that is too damped to count as a plasmon. The lowest zero that is sharp, or has little loss, is the plasmon at 11.11 eV.", "For light polarised along a, the ε₂ of the transitions between bands is already over 1 at 0.3 eV, the lowest energy that is looked at, so no onset is given. A clear window, in which it stays under 1 just above the plasmon, is looked for only where the plasmon lies under 5 eV.", "At 633 nm, by axis, ε is −10 + 9.3i along a, −4.1 + 9.0i along b and −3.5 + 12i along c. Depending on the polarisation, it reflects 70% along a, 53% along b and 52% along c, a contrast of 18 points.", "The absorption of a small sphere of it in water has no strong, clear peak between 0.5 and 5 eV, but rises to 81 μm² per μm³ by 5 eV. The sphere's plasmon needs ε₁ near −3.5 and a small ε₂.", "From 2.37 eV to 3.68 eV, ε₁ is negative for one polarisation and positive for another, and that is the widest of several such stretches. But to count as hyperbolic it has to be larger in size than ε₂ in both, and no such range is 0.05 eV wide. Within that stretch it comes nearest at 2.72 eV, where ε is −3.8 + 8.2i along a, 2.6 + 9.4i along b and 0.37 + 12i along c."]}, "run_times": {"this_property": ["r²SCAN single point with independent-particle optics (12 atoms, 280 k-points, 140-point k-mesh for the optics, 200 bands, k·p interpolation between the k-points): 3.8 min on 4 vCPUs (AMD EPYC)."]}}